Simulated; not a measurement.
{"fragment": "tmeda", "formula": "C6H16N2", "abbreviations": {"tmeda": "tetramethylethylenediamine, C6H16N2"}, "face": "CoSi₂(110)", "about": "Part of a network of reactions for the thermal atomic layer deposition of CoSi2 on itself. The slab was cut from the crystal at rev-vdW-DF2's lattice (a = 5.349 Å), and is 7.6 Å thick, with its lowest 60% of atoms held and Co and Si outermost. In rev-vdW-DF2 its surface energy is 16% above that of the lowest face that was tried, (111), at chemical potentials midway between those of the film's equilibria with its two neighbouring solids. In rev-vdW-DF2's tests of this slab with Cl, CO and an adatom, a finer k-mesh than the energies' moved an energy of adsorption by up to 0.03 eV (1.8%), a wider cell (where the site was the same) by 0.02 eV (1.3%), and more held layers by 0.03 eV (1.8%), where the percentages are of those energies' mean size.", "method": "Plane-wave PAW DFT. rev-vdW-DF2 made the structures and vibrations, from starts that learned potentials proposed, and r²SCAN+rVV10, optB88-vdW and RPBE are single points on those structures. optB88-vdW is close kin to rev-vdW-DF2, so their agreement shows little, and RPBE has no dispersion, so it binds large fragments too weakly. A star marks what is adsorbed. Each fragment is alone in its cell on a clean face, where a film that grows is crowded and rough. Energies are electronic, with no zero-point energy unless they say so. The slab is Co30Si60, with its lowest 54 atoms held, in a cell of 1.21 nm² by 25 Å, with a dipole correction. Its k-mesh is 2×2 shifted for structures and 3×3 shifted for energies, which are extrapolated from a Gaussian smearing of 0.2 eV. Each energy had a search for lower electronic states. rev-vdW-DF2's also tested for a magnet, and the other methods have spin only where it found one. Free molecules and solids were relaxed in rev-vdW-DF2 too, in cells and meshes of their own, and each method has one cutoff for them and the slab. Atoms count as bonded within 1.22 times the sum of their covalent radii plus 0.1 Å, and hollows of different stacking aren't told apart. Wavenumbers are with the slab held still, so by the reduced mass the stretch of a bond to one of its atoms is too low, by up to about half where that atom is much the lighter.", "search": "The learned potential PET-MAD relaxed 112 starts, which were made by docking it at random sites. It then tried 96 changes to the lowest. Another learned potential relaxed 144 more starts. DFT relaxed 2 of the proposed structures.", "known_errors": ["Against 9 binding energies of H, O and small molecules on Ru, Rh and Ir, derived from measurements, the mean absolute error was 0.33 eV (29% of the mean size) in rev-vdW-DF2, 0.49 (43%) in r²SCAN+rVV10, 0.33 (29%) in optB88-vdW and 0.29 (25%) in RPBE. In rev-vdW-DF2, all of them were too strong. RPBE's error is mostly that of NH₃ and two alkanes, which it binds too weakly or not at all. In rev-vdW-DF2, 7 differences between them of over 0.2 eV (0.61 on average) were 25% off, and 100% had the right sign. So rev-vdW-DF2 missed our pass mark (0.2 eV and 25%, with differences under 50% off and 85% right in sign). Trends between faces are barely tested. No measured case had a halogen, a precursor or a large ligand, or was on Mo or a compound.", "A random 75 early fragments were searched again, about three times as hard and from another seed. In rev-vdW-DF2 that found a state over 0.1 eV lower (3% of a mean formation energy) in 6 of them, by at most 0.8 eV. The larger ones among them had had about 50 to 65 starts on PET-MAD, where later ones have 112."], "adsorption_energy_eV": {"reaction": "tmeda(g) → tmeda*", "rev-vdW-DF2": -1.5, "r²SCAN+rVV10": -1.71, "optB88-vdW": -1.61, "RPBE": 0.12, "range": "1.83 eV, 148% of their mean size (0.21 eV without RPBE)", "signs": "differ, but only by RPBE's"}, "formation_energy_eV": {"reaction": "6 CH4(g) + 2 NH3(g) → tmeda* + 7 H2(g)", "rev-vdW-DF2": 4.25, "r²SCAN+rVV10": 4.77, "optB88-vdW": 4.1, "RPBE": 7.28, "range": "3.18 eV, 62% of their mean size (0.67 eV without RPBE)", "signs": "agree"}, "desorption": {"about": "Whole, by detailed balance with an ideal gas, assuming that every collision sticks with no barrier, on 15 sites a nm². It may react sooner. The adsorbate's atoms vibrate harmonically on a rigid slab, with imaginary modes and those under 50 cm⁻¹ raised to that, which understates the entropy of what is loosely bound.", "°C": [200, 300, 400], "rev-vdW-DF2_zero_point_change_on_adsorbing_eV": 0.12, "free_energy_of_adsorption_at_10_Pa_eV": {"rev-vdW-DF2": [0.08, 0.39, 0.69], "r²SCAN+rVV10": [-0.13, 0.18, 0.48], "optB88-vdW": [-0.03, 0.27, 0.58]}, "log10_rate_constant_per_s": {"rev-vdW-DF2": [4.8, 7.3, 9.0], "r²SCAN+rVV10": [2.5, 5.4, 7.4], "optB88-vdW": [3.5, 6.2, 8.1], "range": [2.3, 1.9, 1.6]}, "unbound_at_this_structure_or_too_weakly_bound_for_a_rate_in": ["RPBE"]}, "in_rev-vdW-DF2": {"bonded": "N to 1 Co (×2)", "bonds_to_the_slab_Å": {"N5–Co(s)": [2.28], "N16–Co(s)": [2.28]}, "own_bonds_Å": {"C1–N5": 1.48, "N5–C6": 1.48, "N5–C10": 1.5, "C10–C13": 1.53, "C13–N16": 1.49, "N16–C17": 1.48, "N16–C21": 1.48}, "bader_charge_e": 0.1, "bader_charges_e": {"C1": 0.29, "N5": -0.91, "C6": 0.29, "C10": 0.29, "C13": 0.29, "N16": -0.91, "C17": 0.29, "C21": 0.28}, "work_function_eV": {"clean": 5.09, "with_it": 3.61}, "d_band_centre_of_the_bonded_atoms_when_clean_eV": -1.17, "largest_move_of_a_slab_atom_Å": 0.22, "wavenumbers_cm-1": "43 63 81 138 139 159 209 217 219 282 285 323 327 352 367 369 446 447 455 479 534 786 806 868 957 970 994 1004 1019 1067 1082 1091 1118 1141 1161 1162 1210 1213 1287 1293 1346 1376 1385 1395 1411 1415 1420 1422 1424 1431 1434 1439 1445 1447 1454 1458 2866 2876 2878 2880 2884 2891 2958 2961 2983 2988 2998 3001 3026 3034 3040 3041", "poses_and_their_eV_above_it_on_the_structures_mesh": [["N to 1 Co (×2)", 0.0], ["N to 1 Co", 0.09]], "structure_Å": "C1 0.00 0.00 2.97; H2 0.12 -1.03 2.61; H3 0.03 0.00 4.07; H4 0.83 0.61 2.58; N5 -1.29 0.55 2.50; C6 -2.36 -0.29 3.08; H7 -2.35 -0.22 4.19; H8 -3.35 -0.01 2.69; H9 -2.18 -1.34 2.79; C10 -1.36 1.93 3.05; H11 -1.00 1.89 4.10; H12 -0.62 2.53 2.49; C13 -2.73 2.60 3.04; H14 -3.46 2.00 2.46; H15 -3.11 2.65 4.08; N16 -2.79 3.98 2.48; C17 -1.76 4.83 3.11; H18 -0.75 4.55 2.78; H19 -1.92 5.88 2.81; H20 -1.82 4.76 4.22; C21 -4.11 4.51 2.89; H22 -4.91 3.89 2.46; H23 -4.20 4.50 3.99; H24 -4.22 5.54 2.54; Co(s) -1.38 0.52 0.22; Co(s) -2.62 4.01 0.21"}, "run_times": ["a search for a fragment's poses with the learned potential PET-MAD (114 atoms): 1,064 s on 16 vCPUs (Intel Xeon).", "relaxations with a learned potential, and not DFT (114 atoms): 32 s on one shared H100.", "rev-vdW-DF2 relaxation of a slab, 3 runs (90 to 114 atoms): 25 to 193 s each on 16 vCPUs (AMD EPYC).", "rev-vdW-DF2 single point on a slab, with a search for lower electronic states, 4 runs (90 to 114 atoms): 59 to 470 s each on 16 vCPUs (AMD EPYC, Intel Xeon).", "r²SCAN+rVV10 single point on a slab, with a search for lower electronic states, 2 runs (90 to 114 atoms): 132 to 296 s each on 16 vCPUs (AMD EPYC, Intel Xeon).", "optB88-vdW single point on a slab, with a search for lower electronic states, 2 runs (90 to 114 atoms): 154 to 183 s each on 16 vCPUs (Intel Xeon).", "RPBE single point on a slab, with a search for lower electronic states, 2 runs (90 to 114 atoms): 38 to 66 s each on 16 vCPUs (AMD EPYC, Intel Xeon).", "rev-vdW-DF2 force constants of an adsorbate by finite differences in the DFT code, 4 runs (114 atoms): 528 to 727 s each on 16 vCPUs (AMD EPYC)."]}